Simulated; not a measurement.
{"formula": "CdGaCl4", "space_group": "P-1", "property": "relaxed structure and formation energy", "method": {"name": "r²SCAN+rVV10", "program": "dft", "known_error": "On layered crystals in our tests, it missed measured formation enthalpies by 0.08 eV per atom and volumes by 1.9% on average. Its competing phases and elements may have used any of our builds. Put on one zero, their energies agreed within 0.13 meV per atom in nine of ten, but about one magnetic run in fifty ended in another state."}, "notes": ["A learned potential took the relaxation's first steps, and DFT finished it. No distortion of lower symmetry was looked for, except any that an order of spins or orbitals brings, so the crystal may be unstable against one.", "The hull is built from a list of measured and predicted phases of these elements, in the same method. Most of those were relaxed by a learned potential and then loosely by DFT, which in a few left the potential's cell as it was.", "A label such as Cl1 counts that element's sites, in the structure's order.", "The formation energy is relative to hcp Cd, α-Ga and Cl₂ molecules.", "Our list of phases has no other structure of this formula, so none was compared.", "The gap of a halide in r²SCAN+rVV10 is typically 25 to 35% too narrow, by our tests."], "values": {"formation_energy_eV_per_atom": -1.292, "energy_above_hull_meV_per_atom": 52, "cohesive_energy_eV_per_atom": 2.89, "band_gap_eV": 3.14, "gap_is_direct": false, "least_direct_gap_eV": 3.41, "density_g_per_cm3": 3.35, "volume_Å3_per_atom": 26.76, "magnetic_order": "none", "dimensions_of_bonding": 2, "is_polar": false, "nearest_neighbours_Å": {"Ga–Cl": 2.15, "Cd–Cd": 2.6}, "neighbours": {"Cd": "1 Cd at 2.60 Å and 3 Cl (2 at 2.68 and 1 at 2.70 Å) [CdCl₃, with angles of 85 and 86°]", "Ga": "4 Cl (1 at 2.15 and 3 at 2.20 Å) [GaCl₄ tetrahedron]", "Cl1": "1 Ga at 2.20 Å and 1 Cd at 2.70 Å (Ga–Cl–Cd 102°)", "Cl2": "1 Ga at 2.20 Å and 1 Cd at 2.68 Å (Ga–Cl–Cd 101°)", "Cl3": "1 Ga at 2.15 Å", "Cl4": "1 Ga at 2.20 Å and 1 Cd at 2.68 Å (Ga–Cl–Cd 101°)"}, "shortest_distances_of_other_pairs_Å": {"Cd–Ga": 3.79}, "lowest_mixture_of_other_formulas": [{"formula": "CdCl2", "space_group": "R-3m", "share_of_atoms": 0.5, "formation_energy_eV_per_atom": -1.429, "structure_is_from": "the Materials Project"}, {"formula": "GaCl2", "space_group": "C2/m", "share_of_atoms": 0.5, "formation_energy_eV_per_atom": -1.258, "structure_is_by_analogy": true}], "energy_above_that_mixture_meV_per_atom": 52}, "structure": {"cell": {"a": 6.43, "b": 6.43, "c": 9.253, "alpha": 82.93, "beta": 76.44, "gamma": 59.72}, "sites": [["Cd", "2i", 0.0532, 0.4922, 0.3556], ["Ga", "2i", 0.2508, 0.8343, 0.7398], ["Cl", "2i", 0.0924, 0.8383, 0.1732], ["Cl", "2i", 0.2042, 0.5233, 0.8292], ["Cl", "2i", 0.3342, 0.8337, 0.5009], ["Cl", "2i", 0.4545, 0.1827, 0.1681]], "relaxed_in": "r²SCAN+rVV10", "before_relaxation": {"source": "a guess, made by putting other elements into another crystal's structure, and relaxing or resizing it with learned potentials", "space_group": "P-1", "cell": {"a": 6.591, "b": 6.619, "c": 9.588, "alpha": 82.23, "beta": 74.72, "gamma": 60.28}, "sites": [["Cd", "2i", 0.0682, 0.4794, 0.3596], ["Ga", "2i", 0.2368, 0.8425, 0.7356], ["Cl", "2i", 0.087, 0.8346, 0.1777], ["Cl", "2i", 0.1678, 0.5509, 0.8221], ["Cl", "2i", 0.3299, 0.8371, 0.5034], ["Cl", "2i", 0.4701, 0.1931, 0.1752]]}}, "notes_on_the_results": {"notes": ["Through its 3 Cl, Cd shares corners with 3 Ga. Through its 4 Cl, Ga shares corners with 3 Cd.", "The strongest bonds, judged by their lengths, form layers, and the shortest contact between those is Cl–Cl at 3.69 Å.", "The GaCl₂ in the mixture lies 30 meV per atom below a measured form, which is in space group Pnna (COD 2107309).", "No moments survive from a start with parallel spins.", "The band gap is indirect, from the zone-boundary point k = (0.5, 0.5, 0) to the zone-boundary point k = (0, 0, 0.5). The least direct gap lies at the zone-boundary point k = (0, 0, 0.5). Here k is in the reciprocal axes of the conventional cell."]}, "run_times": {"relaxation_and_ground_state": ["The learned potential PET-MAD, first guess at the structure, which DFT may not use (12 atoms): 15 s on 4 vCPUs (AMD EPYC).", "r²SCAN+rVV10 single point (12 atoms, 32 k-points, spin-polarised): 9 s on 16 vCPUs (Intel Xeon).", "r²SCAN+rVV10 relaxation, 2 runs (12 atoms): 12 s (32 k-points, 8 steps) and 17 s (144 k-points, 2 steps) on 16 vCPUs (Intel Xeon).", "r²SCAN+rVV10 single point with band energies, 2 runs (12 atoms, 32 k-points): 10 s (bands at 52 k-points) and 15 s (bands at 145 k-points) on 16 vCPUs (Intel Xeon).", "Together these used 18 vCPU-minutes."]}}